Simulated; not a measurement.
{"formula": "BaAg4In", "space_group": "F-43m", "property": "plasma frequency and Fermi velocity", "method": {"name": "r²SCAN", "program": "The DFT code and BoltzTraP2 26.3.1", "known_error": "In our tests on 28 metals, its plasma frequencies missed the measured ones by 13% in the median and were mostly too high, most of all in the magnets Fe and FeSn, at 1.7 and 2.6 times the measured."}, "notes": ["BoltzTraP2 interpolated the bands from 364 irreducible k-points. The sums over the Fermi surface are at 300 K, without spin–orbit coupling. The plasma frequency is Drude's, unscreened. All electrons are taken to have one mean free path λ, which isn't calculated. Correlations that make electrons heavier are left out."], "values": {"plasma_frequency_eV": 4.49, "rms_fermi_velocity_1e5_m_per_s": 6.43, "resistivity_times_mean_free_path_1e-16_ohm_m2": 16.0}, "structure": {"cell": {"a": 8.167}, "sites": [["Ba", "4a", 0, 0, 0], ["Ag", "16e", 0.6238, 0.6238, 0.6238], ["In", "4c", 0.25, 0.25, 0.25]], "relaxed_in": "r²SCAN", "starting_structure": "a calculated one from the Alexandria database"}, "ground_state": {"method": "r²SCAN", "program": "dft", "energy_above_hull_meV_per_atom": 63, "magnetic_order": "none"}, "notes_on_the_results": {"notes": ["On their own k-mesh, these sums have 0.42 states per eV and atom at the Fermi level."]}, "run_times": {"this_property": ["r²SCAN single point with band energies, 3 runs (6 atoms, 7×7×7 k-mesh): from 12 s (bands at 29 k-points) to 27 s (bands at 145 k-points) on 4 vCPUs (AMD EPYC), summing to 58 s.", "r²SCAN single point with band energies, 4 runs (6 atoms, 7×7×7 k-mesh): from 12 s (bands at 364 k-points) to 19 s (bands at 320 k-points) on 16 vCPUs (AMD EPYC), summing to 64 s.", "BoltzTraP2, band interpolation and Boltzmann transport, 4 runs (6 atoms, 2 bands): from 4 s (72 irreducible k-points) to 5 s (364 irreducible k-points) on 4 vCPUs (AMD EPYC), summing to 18 s.", "Together these used 22 vCPU-minutes."]}}